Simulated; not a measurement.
{"formula": "C5H10N2S5", "space_group": "P-1", "property": "electric field gradients and quadrupole couplings", "method": {"name": "r²SCAN+rVV10", "program": "dft", "known_error": "In our tests on 74 crystals, 83 quadrupole couplings of various elements lay typically 10% from the measured ones, and within 25% four times in five, though small ones can be far off."}, "notes": ["The gradients are for atoms at rest. Vzz is the tensor's principal value of largest size. A coupling is the size of eQVzz/h, for the isotope's tabulated quadrupole moment Q (Stone, IAEA, INDC(NDS)-0833, 2021). A site's number counts its element's sites in the structure's order.", "Our tests had no ²H, and no ¹⁴N in a molecule. Where water or a CH₃, NH₃ or NH₄ group turns, a measured coupling is an average, and can be far smaller.", "The remaining notes are on the crystal's structure and ground state.", "In a crystal of molecules, the gap in r²SCAN+rVV10 was typically 35 to 45% narrower than by G₀W₀ in our tests."], "caution": "Some of these results are doubtful; see the notes after them.", "values": {"sites": {"C1": {"Vzz_1e21_V_per_m2": 2.33, "asymmetry": 0.67}, "C2": {"Vzz_1e21_V_per_m2": 3.5, "asymmetry": 0.07}, "C3": {"Vzz_1e21_V_per_m2": 2.54, "asymmetry": 0.46}, "C4": {"Vzz_1e21_V_per_m2": -2.93, "asymmetry": 0.85}, "C5": {"Vzz_1e21_V_per_m2": 3.55, "asymmetry": 0.1}, "H1": {"Vzz_1e21_V_per_m2": 3.22, "asymmetry": 0.19, "isotope": "2H", "quadrupole_coupling_size_MHz": 0.223, "highest_NQR_line_MHz": 0.178}, "H2": {"Vzz_1e21_V_per_m2": 3.12, "asymmetry": 0.22, "isotope": "2H", "quadrupole_coupling_size_MHz": 0.216, "highest_NQR_line_MHz": 0.174}, "H3": {"Vzz_1e21_V_per_m2": 2.7, "asymmetry": 0.06, "isotope": "2H", "quadrupole_coupling_size_MHz": 0.187, "highest_NQR_line_MHz": 0.143}, "H4": {"Vzz_1e21_V_per_m2": 2.66, "asymmetry": 0.08, "isotope": "2H", "quadrupole_coupling_size_MHz": 0.184, "highest_NQR_line_MHz": 0.142}, "H5": {"Vzz_1e21_V_per_m2": 2.63, "asymmetry": 0.05, "isotope": "2H", "quadrupole_coupling_size_MHz": 0.182, "highest_NQR_line_MHz": 0.139}, "H6": {"Vzz_1e21_V_per_m2": 2.77, "asymmetry": 0.08, "isotope": "2H", "quadrupole_coupling_size_MHz": 0.191, "highest_NQR_line_MHz": 0.147}, "H7": {"Vzz_1e21_V_per_m2": 2.69, "asymmetry": 0.08, "isotope": "2H", "quadrupole_coupling_size_MHz": 0.186, "highest_NQR_line_MHz": 0.143}, "H8": {"Vzz_1e21_V_per_m2": 2.81, "asymmetry": 0.09, "isotope": "2H", "quadrupole_coupling_size_MHz": 0.194, "highest_NQR_line_MHz": 0.15}, "H9": {"Vzz_1e21_V_per_m2": 2.69, "asymmetry": 0.08, "isotope": "2H", "quadrupole_coupling_size_MHz": 0.186, "highest_NQR_line_MHz": 0.143}, "H10": {"Vzz_1e21_V_per_m2": 2.65, "asymmetry": 0.03, "isotope": "2H", "quadrupole_coupling_size_MHz": 0.183, "highest_NQR_line_MHz": 0.139}, "N1": {"Vzz_1e21_V_per_m2": -6.46, "asymmetry": 0.35, "Vzz_axis": "at 89° to the line to its nearest atom, an H", "isotope": "14N", "quadrupole_coupling_size_MHz": 3.19, "highest_NQR_line_MHz": 2.68}, "N2": {"Vzz_1e21_V_per_m2": -6.97, "asymmetry": 0.29, "Vzz_axis": "at 89° to the line to its nearest atom, an H", "isotope": "14N", "quadrupole_coupling_size_MHz": 3.45, "highest_NQR_line_MHz": 2.83}, "S1": {"Vzz_1e21_V_per_m2": 18.9, "asymmetry": 0.93, "isotope": "33S", "quadrupole_coupling_size_MHz": 31.6, "highest_NQR_line_MHz": 17.9}, "S2": {"Vzz_1e21_V_per_m2": -21.7, "asymmetry": 0.78, "isotope": "33S", "quadrupole_coupling_size_MHz": 36.5, "highest_NQR_line_MHz": 20.0}, "S3": {"Vzz_1e21_V_per_m2": 18.9, "asymmetry": 0.63, "isotope": "33S", "quadrupole_coupling_size_MHz": 31.8, "highest_NQR_line_MHz": 16.9}, "S4": {"Vzz_1e21_V_per_m2": -27.4, "asymmetry": 0.68, "isotope": "33S", "quadrupole_coupling_size_MHz": 46.0, "highest_NQR_line_MHz": 24.7}, "S5": {"Vzz_1e21_V_per_m2": -24.0, "asymmetry": 0.88, "isotope": "33S", "quadrupole_coupling_size_MHz": 40.3, "highest_NQR_line_MHz": 22.6}}}, "structure": {"cell": {"a": 7.094, "b": 7.627, "c": 10.172, "alpha": 101.81, "beta": 97.39, "gamma": 102.63}, "sites": [["C", "2i", 0.0303, 0.1898, 0.2291], ["C", "2i", 0.1594, 0.3296, 0.79], ["C", "2i", 0.1904, 0.6932, 0.2674], ["C", "2i", 0.3109, 0.8712, 0.6592], ["C", "2i", 0.324, 0.2519, 0.1263], ["H", "2i", 0.0039, 0.6557, 0.3972], ["H", "2i", 0.0305, 0.2483, 0.0435], ["H", "2i", 0.1446, 0.1936, 0.8125], ["H", "2i", 0.1824, 0.4351, 0.8851], ["H", "2i", 0.2224, 0.9454, 0.6065], ["H", "2i", 0.2846, 0.3595, 0.7394], ["H", "2i", 0.3562, 0.1162, 0.1123], ["H", "2i", 0.3626, 0.3124, 0.0424], ["H", "2i", 0.4095, 0.3411, 0.2229], ["H", "2i", 0.4659, 0.9452, 0.686], ["N", "2i", 0.015, 0.6686, 0.3004], ["N", "2i", 0.1162, 0.2323, 0.1269], ["S", "2i", 0.1462, 0.1656, 0.3745], ["S", "2i", 0.2302, 0.8474, 0.8151], ["S", "2i", 0.2505, 0.7279, 0.1193], ["S", "2i", 0.283, 0.6385, 0.555], ["S", "2i", 0.3926, 0.6911, 0.3873]], "relaxed_in": "r²SCAN+rVV10", "starting_structure": "a measured one from the Crystallography Open Database"}, "ground_state": {"method": "r²SCAN+rVV10", "program": "dft", "energy_above_hull_meV_per_atom": 148, "magnetic_order": "none"}, "notes_on_the_results": {"notes": ["By Löwdin's projections, N1's p orbital along the axis of Vzz holds 1.53 electrons, and the two across it 1.24 each on average; N2's p orbital along the axis of Vzz holds 1.55 electrons, and the two across it 1.23 each on average. These counts move charge from anions to cations, so they compare only between sites with like neighbours, and to about 0.03 electron. In our tests such counts followed large changes of a gradient, but not always those of about 10%.", "Where the asymmetry is near 1, Vzz's sign and axis say little.", "The remaining notes are on the crystal's structure and ground state.", "Its volume ends 5% smaller than in the measured structure from which it began. The calculation leaves out thermal and zero-point expansion."]}, "run_times": {"this_property": ["r²SCAN+rVV10 single point with electric field gradients (44 atoms, 96 k-points): 12 s on 16 vCPUs (AMD EPYC).", "r²SCAN+rVV10 single point (44 atoms, 96 k-points): 19 s on 16 vCPUs (AMD EPYC).", "Together these used 8.3 vCPU-minutes."]}}